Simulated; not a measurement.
{"formula": "Sc8Ni2In", "space_group": "C2/m", "property": "orbital make-up of the electronic states", "method": {"name": "r²SCAN, with Löwdin's projections of the states", "program": "our DFT code", "known_error": "In our tests on 61 crystals, our DFT code and VASP agreed within 0.05 eV on a centre and 1 point on a share nine times in ten, but another choice of orbitals often changes a share by 10 to 60% of itself, and typically moves a centre by 0.1 eV, or by 0.3 for an early metal's d and 0.7 for a metal's p."}, "notes": ["Our DFT code projects the states on free atoms' orbitals, made orthogonal by Löwdin's method, and our own script averages over energy, so counts and shares are approximate.", "A shell's centre is the mean energy of the middle 80% of its filled states, over all its element's atoms, and its marks are the means around their 10% and 90% points. Its count includes its share of the bonds, so a formally empty shell has one too.", "Energies are from the Fermi level, and states are counted down to −12 eV, or −17 for Sc 3d, In 5s and In 5p. A shell may have gaps between its marks, so its centre is a mean and needn't be a level. Weight in a distant band can pull a mark far out, and the centre too.", "Densities of states are of both spins, and are converged to about 5%, except beside narrow peaks and in dips. Those at the Fermi level are averaged over about 0.1 eV, so beside a steep edge they take in its tail.", "The rest of the states lies in shells that aren't named, such as most elements' outer s, or in no orbital, as between the atoms. Most metals' empty p shells aren't projected on, so their neighbours' counts and shares take in part of that weight.", "The d shell of Sc is wide enough to take in part of the neighbours' states, so its weight in the filled states and at the Fermi level can be too high.", "These states are calculated without spin–orbit coupling, which would split In 5p.", "The remaining notes are on the crystal's structure and ground state.", "r²SCAN can give a metal moments that are too large, or that the real one lacks, and can choose the wrong order."], "structure": {"cell": {"a": 8.295, "b": 12.425, "c": 4.749, "beta": 102.92}, "sites": [["Sc", "4g", 0, 0.252, 0], ["Sc", "4i", 0.3865, 0, 0.1999], ["Sc", "8j", 0.1966, 0.1291, 0.5767], ["Ni", "4h", 0, 0.316, 0.5], ["In", "2a", 0, 0, 0]], "relaxed_in": "r²SCAN", "starting_structure": "a calculated one from the Alexandria database"}, "values": {"filled_shells": {"Sc 3d": {"electrons_per_atom": 1.8, "centre_eV": -1.35, "lower_mark_eV": -3.0, "upper_mark_eV": -0.2}, "Ni 3d": {"electrons_per_atom": 8.8, "centre_eV": -2.4, "lower_mark_eV": -2.7, "upper_mark_eV": -1.8}, "In 5s": {"electrons_per_atom": 1.3, "centre_eV": -5.89, "lower_mark_eV": -6.7, "upper_mark_eV": -3.5}, "In 5p": {"electrons_per_atom": 3.1, "centre_eV": -1.88, "lower_mark_eV": -3.5, "upper_mark_eV": -0.6}}, "states_at_the_fermi_level_per_eV_per_atom": 0.84, "mean_states_per_eV_per_atom_in_ranges_from_the_fermi_level": {"−1.5 to 0 eV": 0.83, "−0.3 to 0 eV": 0.82, "0 to 0.3 eV": 1.05, "0 to 1.5 eV": 1.28}, "shares_at_the_fermi_level_percent": {"Sc 3d": 77, "Ni 3d": 8, "In 5p": 3, "the rest": 12}, "states_at_the_fermi_level_per_eV_per_atom_of_its_element": {"Sc 3d": 0.89, "Ni 3d": 0.36, "In 5s": 0.016, "In 5p": 0.24}}, "ground_state": {"method": "r²SCAN", "program": "our DFT code", "energy_above_hull_meV_per_atom": 92, "magnetic_order": "ferromagnetic"}, "notes_on_the_results": {"notes": ["Within 1.5 eV of the Fermi level the density of states, per eV and atom and averaged over about 0.1 eV, is highest (1.51) at +1.10 eV. Within 1.5 eV of the Fermi level it is lowest (0.57) at −1.45 eV."]}, "run_times": {"this_property": ["Our DFT code, r²SCAN single point with density of states (11 atoms, 288 k-points, 1,400-point k-mesh for the density of states, spin-polarised): 3.8 min on 16 vCPUs (Intel Xeon)."]}}